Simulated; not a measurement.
{"formula": "BeO", "space_group": "P6_3mc", "property": "point defect", "of": {"defect": "Cl on O's site"}, "method": {"name": "HSE06 supercell at one k-point, with the atoms relaxed from where r²SCAN left them after a search in PBEsol, and corrected for its size, with r²SCAN's changes of energy in a larger supercell of 224 atoms", "program": "VASP 6.6.1, with our DFT code for the band gap and the permittivities, and pydefect 0.10.1 for the correction", "known_error": "Twenty donors' levels were 0.13 eV from measured ones on average, but the eight deeper than 0.1 eV were 0.3 off and the worst 1.2; those tests had no larger supercell and no relaxation in the hybrid."}, "notes": ["Charges from +1 to −1 were calculated, in a supercell of 104 atoms whose images lie 9.7 Å apart. There, at one mean-value k-point, away from Γ, VASP relaxed ten defect structures with PBEsol, and then, with r²SCAN, the best at each charge that the defect held. A relaxation stops, often at its first step in the second functional, once it is predicted to gain under 4 meV more in the first or 8 meV in the second, and that gain is counted. One that runs out of steps may have up to 50 meV left. The size correction (after Kumagai and Oba) uses a static permittivity of 6.7 to 7.5 by axis.", "Only the nearest neighbours are listed, so longer bonds may be left out.", "The remaining notes are on the crystal's structure and ground state.", "The gap in r²SCAN is typically 20 to 30% too narrow, by our tests."], "caution": "Some of these results are doubtful; see the notes after them.", "structure": {"cell": {"a": 2.691, "c": 4.37}, "sites": [["Be", "2b", "1/3", "2/3", 0], ["O", "2b", "1/3", "2/3", 0.3777]], "relaxed_in": "r²SCAN", "starting_structure": "a measured one from the Crystallography Open Database"}, "values": {"host_band_gap_eV": 9.57, "stable_charges": [1, -1], "further_charges_may_be_stable": true, "transition_levels": [{"charges": "+1/-1", "above_valence_band_eV": 8.32, "below_conduction_band_eV": 1.25}]}, "ground_state": {"method": "r²SCAN", "program": "our DFT code", "energy_above_hull_meV_per_atom": 0, "magnetic_order": "none"}, "notes_on_the_results": {"notes": ["VASP then relaxed the perfect cell and three of the defect's structures in HSE06, on the same lattice. The perfect cell's atoms hardly moved. The valence-band top is the perfect cell's highest level, moved by r²SCAN's step from its k-point to the true top, and the gap of 9.6 eV is HSE06's by our DFT code.", "With r²SCAN, VASP also relaxed the states that are stable or nearly so in a larger supercell, of 224 atoms whose images lie 12.5 Å apart, and corrected them likewise. That changed their energies by −0.08 eV at +1, −0.06 eV at 0 and −0.13 eV at −1. HSE06 wasn't run in that cell, and its energies at those charges are given the same changes.", "As the Fermi level rises through the gap, the defect's charge goes from +1 to −1. (+1/−1) lies 8.32 eV above the valence-band top and 1.25 eV below the conduction-band bottom. It takes more than one electron at once, but there the charge 0 lies 0.08 eV higher, so near that a negative U isn't shown.", "Counting from the valence-band top, the study from r²SCAN's energies, in the same gap, has (+1/0) at 8.45 eV; (0/−1) at 8.47 eV.", "At a charge of +1, it has 4 Be at 1.98 to 2.02 Å, where O had 4 Be at 1.64 Å. At a charge of −1, it has 4 Be at 1.95 to 2.22 Å, where O had 4 Be at 1.64 Å.", "The defect's own relaxation in HSE06 gained 0.00 eV at +1, 0.01 eV at 0 and 0.02 eV at −1.", "The following capture's numbers are only for information, and aren't settled, since one of its two states isn't counted as stable. At a charge of −1 the defect can capture a hole from the valence-band top, which frees 8.24 eV. The atoms then move, by 1.4 amu^½ Å in mass-weighted distance, and give 2.01 eV to phonons, so the emission peaks at 6.23 eV. Of that relaxation, 0.39 eV is the correction for the cell's size, mostly for the ions' polarisation beyond it. The motion and its forces are only those within the cell. By the forces that set off that motion, the phonons' mean energy is 112 meV, and so the Huang–Rhys factor is 18. That makes the band 1.12 eV wide at half its height in the cold, and 1.13 eV at 300 K. The two states' parabolas cross 4.8 eV up, which is the classical barrier to capture without light. Any error in HSE06's gap passes into these energies. This capture is at the level (0/−1), 8.24 eV above the valence-band top and 1.33 eV below the conduction-band bottom. That isn't among the levels above, since the state at a charge of 0 misses being stable by 0.08 eV where it comes nearest. In that state, with one unpaired electron and 39% of the atoms' spin on one Be, it has 4 Be at 1.96 to 2.19 Å, where O had 4 Be at 1.64 Å.", "HSE06 often makes so wide a gap too narrow, by a few tenths of an eV or, in the widest, by over 2 eV, so levels may lie further from one edge or both than is given, and one just inside the true gap may be missed."]}, "run_times": {"this_property": ["Our DFT code, r²SCAN single point (4 atoms, 486 k-points): 7 s on 4 vCPUs (Intel Xeon Platinum 8259CL).", "Our DFT code, HSE06 single point (4 atoms, 245 k-points): 2 s on 16 vCPUs (AMD EPYC).", "Our DFT code, r²SCAN single point with band energies (4 atoms, 847 k-points, bands at 4 k-points): 4 s on 4 vCPUs (AMD EPYC).", "Our DFT code, r²SCAN DFPT Γ-point phonons, permittivity and Born charges with their ground state (4 atoms, 486 k-points, 486-point k-mesh for the density and further k-points of its own for the field's response): 9 s on 4 vCPUs (AMD EPYC).", "pydefect, finite-size charge corrections, 14 runs: 2 to 4 s each on 4 vCPUs (AMD EPYC), summing to 34 s.", "Its runs, timed or not, include those on the perfect crystal, and the semilocal search for the defect's structures."]}}